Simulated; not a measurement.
{"formula": "LiAgBr3", "space_group": "Cc", "property": "electric field gradients and quadrupole couplings", "method": {"name": "r²SCAN+rVV10", "program": "dft", "known_error": "In our tests on 74 crystals, 83 quadrupole couplings of various elements lay typically 10% from the measured ones, and within 25% four times in five, though small ones can be far off."}, "notes": ["The gradients are for atoms at rest. Vzz is the tensor's principal value of largest size. A coupling is the size of eQVzz/h, for the isotope's tabulated quadrupole moment Q (Stone, IAEA, INDC(NDS)-0833, 2021). A site's number counts its element's sites in the structure's order."], "caution": "Some of these results are doubtful; see the notes after them.", "values": {"sites": {"Li": {"Vzz_1e21_V_per_m2": 0.03}, "Ag": {"Vzz_1e21_V_per_m2": -3.35, "asymmetry": 0.33}, "Br1": {"Vzz_1e21_V_per_m2": 35.8, "asymmetry": 0.3, "Vzz_axis": "towards a neighbouring Ag", "isotope": "79Br", "quadrupole_coupling_size_MHz": 267, "highest_NQR_line_MHz": 136}, "Br2": {"Vzz_1e21_V_per_m2": 34.2, "asymmetry": 0.32, "Vzz_axis": "towards a neighbouring Ag", "isotope": "79Br", "quadrupole_coupling_size_MHz": 255, "highest_NQR_line_MHz": 130}, "Br3": {"Vzz_1e21_V_per_m2": 39.0, "asymmetry": 0.31, "Vzz_axis": "at 21° to its shortest bond (to Ag)", "isotope": "79Br", "quadrupole_coupling_size_MHz": 291, "highest_NQR_line_MHz": 148}}}, "structure": {"cell": {"a": 11.355, "b": 6.969, "c": 7.209, "beta": 120.19}, "sites": [["Li", "4a", 0, 0.2405, 0], ["Ag", "4a", 0.1831, 0.25, 0.5569], ["Br", "4a", 0.0957, 0.4238, 0.7816], ["Br", "4a", 0.2534, 0.0993, 0.2959], ["Br", "4a", 0.4344, 0.3936, 0.7959]], "relaxed_in": "r²SCAN+rVV10", "starting_structure": "a calculated one from the Alexandria database"}, "ground_state": {"method": "r²SCAN+rVV10", "program": "dft", "energy_above_hull_meV_per_atom": 34, "magnetic_order": "none"}, "notes_on_the_results": {"notes": ["By Löwdin's projections, Br1's p orbital along the axis of Vzz holds 1.65 electrons, and the two across it 1.93 each on average; Br2's p orbital along the axis of Vzz holds 1.65 electrons, and the two across it 1.93 each on average; Br3's p orbital along the axis of Vzz holds 1.63 electrons, and the two across it 1.93 each on average. These counts move charge from anions to cations, so they compare only between sites with like neighbours, and to about 0.03 electron. In our tests such counts followed large changes of a gradient, but not always those of about 10%.", "At Li and Ag, a coarser mesh of k-points may change the gradient by up to a quarter, or by 0.04 × 10²¹ V/m² where it is small.", "At Li the asymmetry comes out as 0.25, and 7Li's coupling and highest NQR line as 0.033 and 0.017 MHz. Only Vzz is given as a value, and it shows only that the gradient is near zero, since in a metal so small a one may be mostly the k-mesh's noise.", "The remaining notes are on the crystal's structure and ground state.", "By the formula's charges, there are holes on its Ag or its anions, which r²SCAN+rVV10 may spread too far. So the real crystal may have moments or a gap, as most other salts with such holes do in our calculations."]}, "run_times": {"this_property": ["r²SCAN+rVV10 single point with electric field gradients, 2 runs (10 atoms): 15 s (810 k-points) and 21 s (1,728 k-points) on 16 vCPUs (AMD EPYC).", "r²SCAN+rVV10 single point (10 atoms, 392 k-points): 11 s on 16 vCPUs (AMD EPYC).", "Together these used 13 vCPU-minutes."]}}